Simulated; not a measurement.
{"formula": "Ta3Mo2Cr", "space_group": "Cmmm", "property": "Bader charges", "method": {"name": "r²SCAN, with Bader's analysis of the density", "program": "our DFT code", "known_error": "In our tests on over 100 crystals, our DFT code's and VASP's mean charges of an element differed by 0.01 e in the median, and by about 0.3 e at most, in perchlorates, where our DFT code's match a calculation with all the electrons."}, "notes": ["Sites are numbered by element in the order of the structure's list, and are given only where an element's atoms differ by 0.05 e or more.", "A Bader charge is not an oxidation state: in a salt it's usually smaller, and in an alloy it also counts how the atoms share the space.", "Our own script averages the atoms' charges, and gives any maximum of the density on a bond between two like atoms of a non-metal or metalloid to those atoms.", "Electrons between the atoms, as in an electride, count as an atom's unless the density has a maximum there.", "The values leave out spin–orbit coupling.", "The remaining notes are on the crystal's structure and ground state.", "r²SCAN puts the magnetic metals Cr, Fe and Co too low in energy beside many of their compounds, so one that has been made can seem unstable, most of all where that element is among its competing phases.", "r²SCAN can give a metal moments that are too large, or that the real one lacks, and can choose the wrong order."], "structure": {"cell": {"a": 4.501, "b": 13.569, "c": 6.361}, "sites": [["Ta", "4k", 0, 0, 0.2511], ["Ta", "8n", 0, 0.3325, 0.2517], ["Mo", "2b", 0.5, 0, 0], ["Mo", "2c", 0.5, 0, 0.5], ["Mo", "4i", 0, 0.1669, 0], ["Cr", "4j", 0, 0.171, 0.5]], "relaxed_in": "r²SCAN", "starting_structure": "a calculated one from the Alexandria database"}, "values": {"mean_charges_e": {"Ta": 0.49, "Mo": -0.65, "Cr": -0.16}, "charges_of_unlike_sites_e": {"Ta1": 0.53, "Ta2": 0.47, "Mo1": -0.54, "Mo2": -0.76, "Mo3": -0.65}, "mean_basin_volumes_Å3": {"Ta": 15.9, "Mo": 17.8, "Cr": 13.8}}, "ground_state": {"method": "r²SCAN", "program": "our DFT code", "energy_above_hull_meV_per_atom": 62, "magnetic_order": "antiferromagnetic"}, "run_times": {"this_property": ["Our DFT code, r²SCAN single point with Bader charges (24 atoms, 240 k-points, spin-polarised): 2.3 min on 16 vCPUs (Intel Xeon)."]}}